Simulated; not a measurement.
{"formula": "Co3Sn2S2", "space_group": "R-3m", "property": "relaxed structure and ground state", "method": {"name": "PBE", "program": "dft", "in_general": "The crystal is relaxed with density functional theory in a plane-wave PAW code, using PBE, a GGA functional, with spin. DFT starts from a learned potential's guess (PET-MAD or PET-OMat) where that lies near the starting structure, and from the starting structure too where the guess goes far. A few collinear magnetic orders are tried wherever a moment survives, and the relaxation keeps the starting symmetry unless such an order lowers it. All this is at 0 K, for perfectly ordered crystals, without zero-point energy, spin–orbit coupling, a Hubbard U or long-range dispersion forces.", "caveats": ["The ground state's runs didn't search the filling of the open d or f shell, so a state of lower energy, perhaps with a gap, may have been missed."]}, "caution": "Some of these results are doubtful; see the notes after them.", "values": {"volume_Å3_per_atom": 15.78, "density_g_per_cm3": 7.19, "formation_energy_eV_per_atom": -0.343, "band_gap_eV": 0.0, "magnetic_order": "ferromagnetic", "net_spin_moment_μB_per_formula_unit": 1.0, "largest_atomic_spin_moment_μB": 0.36}, "structure": {"cell": {"a": 5.391, "c": 13.165}, "sites": [["Co", "9d", 0.5, 0, 0.5], ["Sn", "3a", 0, 0, 0], ["Sn", "3b", 0, 0, 0.5], ["S", "6c", 0, 0, 0.2804]], "relaxed_in": "PBE", "starting_structure": "a measured one from the Crystallography Open Database", "before_relaxation": {"space_group": "R-3m", "cell": {"a": 5.357, "c": 13.127}, "sites": [["Co", "9d", 0.5, 0, 0.5], ["Sn", "3a", 0, 0, 0], ["Sn", "3b", 0, 0, 0.5], ["S", "6c", 0, 0, 0.283]]}}, "measured": ["Measured at an unlisted temperature: a = 5.357 Å and c = 13.127 Å (Solid State Sciences 11, 513, 2009; COD 1528948). The relaxed volume is 1.6% larger. In the measured cell, the relaxed fractional coordinates put every atom within 0.04 Å of its measured place."], "notes_on_the_results": {"notes": ["Relaxed Co₃Sn₂S₂: space group R-3m, 7 atoms in the primitive cell, 15.78 Å³ per atom, 7.19 g/cm³", "Neighbours: Co has 2 S at 2.16 Å (180° apart), 4 Sn (2 at 2.69 and 2 at 2.70 Å) and 4 Co at 2.70 Å. Sn1 has 6 Co at 2.69 Å and 6 S at 3.19 Å [2 more S at 3.69 Å]. Sn2 has 6 Co at 2.70 Å and 2 S at 2.89 Å [6 more S at 3.45 Å]. S has 3 Co at 2.16 Å and 4 Sn (1 at 2.89 and 3 at 3.19 Å). The shortest Sn–Sn distance is 3.81 Å.", "Formation energy: −0.343 eV per atom, from ferromagnetic hcp Co (space group P6_3/mmc), grey Sn (space group Fd-3m) and orthorhombic S₈ (space group Fddd).", "Magnetism: ferromagnetic, with a net moment of 1.00 μB per formula unit (μ₀M = 0.106 T). The moments within atomic spheres, whose radii are about 0.4 of each atom's shortest bond and so grow with it, are Co 0.36 μB. DFT often gives a metal weak moments that the real one lacks, so these may not be real.", "This is the lowest state found from eight collinear starts. On the structure relaxed from parallel spins, rougher runs with fewer k-points give the states these energies in meV per Co, by the share of Co–Co pairs that are opposed: parallel, 0; half at 4.66 Å, +12.2; half at 4.66 Å (0.3 μB on only 2/3 of the Co), +15.6; no moments, +18.7. With each relaxed and with the full k-points, the best other state lies 12.1 meV per Co higher.", "Band gap (PBE): none, so it is a metal. The density of states at the Fermi level, averaged over about 0.1 eV, is 0.32 per eV per atom. Its spin polarisation is 92%, in favour of the majority spin. It is a half-metal: the minority spin has a gap of 0.37 eV, with the Fermi level 0.26 eV above the gap's lower edge. But the average reaches an edge of that gap, so the polarisation isn't a half-metal's 100% in the other spin, and the crystal may only be near one."]}, "run_times": {"this_calculation": ["PBE single point, 8 runs: from 6 s (7 atoms, 7×7×7 k-mesh, light settings) to 21 s (7 atoms, 9×9×9 k-mesh, spin-polarised) on 4 vCPUs (Intel Xeon), summing to 1.8 min.", "PBE single point, 4 runs (14 atoms, spin-polarised): from 7 s (200 k-points, light settings) to 20 s (512 k-points) on 16 vCPUs, summing to 60 s.", "PBE relaxation (7 atoms, 7×7×7 k-mesh, spin-polarised, 6 steps): 31 s on 4 vCPUs (Intel Xeon).", "PBE relaxation (14 atoms, 512 k-points, spin-polarised, 4 steps): 16 s on 16 vCPUs (Intel Xeon).", "PBE single point (7 atoms, 7×7×7 k-mesh, spin-polarised, light settings): 46 s on 4 vCPUs (Intel Xeon).", "PBE single point (14 atoms, 200 k-points, spin-polarised, light settings): 15 s on 16 vCPUs (Intel Xeon).", "PBE single point with band energies (7 atoms, 1,024 k-points, bands at 189 k-points, spin-polarised): 10 s on 16 vCPUs (AMD EPYC).", "PBE single point with band energies (7 atoms, 1,024 k-points, bands at 23 k-points, spin-polarised): 32 s on 4 vCPUs (Intel Xeon).", "Together these used 41 vCPU-minutes."]}}